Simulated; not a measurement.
{"formula": "RbMnAuTe2", "space_group": "Cmme", "property": "refractive index and optical absorption", "method": {"name": "r²SCAN+rVV10 by independent particles, moved to HSE06's gap, without excitons, local fields, phonons or spin–orbit coupling", "program": "dft", "known_error": "We have no test on magnets, and in our tests on 54 other crystals with direct gaps over 1.2 eV, it missed the refractive index measured below the gap by 3% on average."}, "notes": ["In a magnet one shift for all transitions is crude, and those within an ion's own shell, which colour many such crystals, are missing. If p, d or f levels of Au and Te form a band edge, spin–orbit coupling mixes them, which can brighten a weak or forbidden transition, though not one that parity forbids, and can shrink the spread between polarisations.", "Spin–orbit coupling, which is left out, narrows the band gap by an estimated 0.12 eV, and may move the onsets by as much.", "The onsets share the error of HSE06's gap. In our tests on eight chalcogenides of divalent manganese, HSE06 missed the measured gap by 0.3 eV on average, and was about 1 eV too narrow in the one oxide.", "The remaining notes are on the crystal's structure and ground state.", "Without a U, the gap in r²SCAN+rVV10 of a compound with moments on an open d shell can be several times too narrow.", "With spin–orbit coupling a gap in r²SCAN+rVV10 is usually too narrow, so it needn't be nearer the real one than the gap without.", "r²SCAN+rVV10 can choose the wrong magnetic order, or give one to a crystal that really has none."], "caution": "The crystal's structure or ground state is in some doubt; see the notes after the results.", "structure": {"cell": {"a": 6.365, "b": 14.943, "c": 6.682}, "sites": [["Rb", "4g", 0, 0.25, 0.2778], ["Mn", "4a", 0.25, 0, 0], ["Au", "4d", 0, 0, 0.5], ["Te", "8m", 0, 0.1155, 0.7893]], "relaxed_in": "r²SCAN+rVV10", "starting_structure": "a calculated one from the Alexandria database"}, "values": {"refractive_index_at_long_wavelengths": 2.53, "electronic_permittivity": 6.42, "refractive_index_at_589_nm": 2.8, "refractive_index_at_589_nm_by_polarisation": {"along a": 2.85, "along b": 2.72, "along c": 2.83}, "birefringence_at_long_wavelengths": 0.079, "birefringence_at_589_nm": 0.13, "abbe_number": null, "onset_of_direct_absorption_at_1_per_μm_eV": 2.59, "onset_above_band_gap_eV": 0.18, "onset_of_direct_absorption_at_10_per_μm_eV": 2.86, "direct_absorption_at_589_nm_per_μm": 0, "efficiency_of_an_ideal_solar_cell_0.5_μm_thick_by_direct_absorption_percent": 10.4}, "ground_state": {"method": "r²SCAN+rVV10", "program": "dft", "energy_above_hull_meV_per_atom": 20, "magnetic_order": "antiferromagnetic"}, "notes_on_the_results": {"notes": ["Every transition is moved up by 0.68 eV, which makes the least direct gap 2.50 eV, as in HSE06. The band gap in HSE06 is 2.41 eV, and without phonons nothing is absorbed between the two.", "The transition across r²SCAN+rVV10's least direct gap is weak: its Kane energy 2|p|²/m is 0.86 eV, as a mean over polarisations (2.6 along a, 0.00 along b and 0.00 along c). The first transition at that point whose mean Kane energy is 1 eV or more lies 0.46 eV higher.", "Some polarisation reaches 1 per μm at 2.52 eV, and at 2.65 eV all of them do, a spread of 0.13 eV. By axis, it is first reached at 2.52 eV along a, 2.65 eV along b and 2.63 eV along c.", "Up to 9 eV, the mean ε₂, smoothed by 0.1 eV, has a peak of 9.3 at 5.3 eV.", "The mean index rises by 0.3536 from 656 to 486 nm, for an Abbe number of 5.1, which doesn't count, since the crystal absorbs at or near those wavelengths.", "Sunlight (AM1.5G) offers 7.3 mA/cm² above the band gap of 2.41 eV, of which a film 500 nm thick on a mirror, with no reflection at its front, absorbs 5.4 by direct transitions. With only the radiative loss of a perfect absorber with that gap, a film's efficiency would be 10.4%.", "The remaining notes are on the crystal's structure and ground state.", "The ground state's band edges weren't searched for again with spin–orbit coupling, so its gap with that may be too wide."]}, "run_times": {"this_property": ["HSE06 single point with band energies (20 atoms, 12 k-points, bands at 4 k-points, spin-polarised): 51 s on 32 vCPUs (Intel Xeon).", "r²SCAN+rVV10 single point with independent-particle optics (20 atoms, 81 k-points, 280 bands, k·p interpolation between the k-points, spin-polarised): 4.1 min on 16 vCPUs (Intel Xeon).", "r²SCAN+rVV10 single point with independent-particle optics (20 atoms, 81 k-points, 1 k-point for the optics, 59 empty bands, spin-polarised): 90 s on 16 vCPUs (Intel Xeon).", "Together these used 1.9 vCPU-hours."]}}